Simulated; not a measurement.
{"formula": "PuS2", "space_group": "P4/nmm", "property": "band gap", "method": {"name": "HSE06, without phonons or spin–orbit coupling", "program": "dft", "known_error": "In our tests HSE06 left no gap in two magnets that are measured to have one of about 1 eV or more."}, "notes": ["The calculation keeps the crystal's symmetry, so it could miss a gap that needs orbitals or charges to order, or atoms to pair.", "The remaining notes are on the crystal's structure and ground state.", "A real form can lie above another if it is made at high pressure or temperature. DFT can also misrank two forms, as r²SCAN puts rutile above anatase, and hcp Co above bcc.", "A partly filled 5f shell has several states in r²SCAN, and a calculation can end in one that is up to 0.1 eV per atom above the lowest, with another gap and another ranking of the magnetic orders.", "r²SCAN puts the filled 5f levels of plutonium too high and the empty ones too low, which can close a gap.", "r²SCAN can give a metal moments that are too large, or that the real one lacks, and can choose the wrong order."], "caution": "The crystal's structure or ground state is in some doubt; see the notes after the results.", "values": {"band_gap_eV": 0.0}, "structure": {"origin_choice": 2, "cell": {"a": 3.966, "c": 7.858}, "sites": [["Pu", "2c", 0.25, 0.25, 0.2698], ["S", "2a", 0.75, 0.25, 0], ["S", "2c", 0.25, 0.25, 0.6396]], "relaxed_in": "r²SCAN", "starting_structure": "a calculated one from the Materials Project"}, "ground_state": {"method": "r²SCAN", "program": "dft", "energy_above_hull_meV_per_atom": 66, "band_gap_eV": 0.0, "band_gap_with_spin_orbit_eV": 0.0, "magnetic_order": "antiferromagnetic", "kind_of_order_is_decided_in_this_method": false}, "notes_on_the_results": {"notes": ["The remaining notes are on the crystal's structure and ground state.", "Another structure of this formula, one from Alexandria in space group Pbcm, lies 53 meV per atom below the crystal.", "The ground state's moments on plutonium are the spins alone, without the orbital moments that spin–orbit coupling brings. The real moments on plutonium, and their order, may be quite different, or they may vanish.", "The magnetic order is undecided, since the lowest states are too close to rank with confidence."]}, "run_times": {"this_property": ["HSE06 single point with band energies (12 atoms, 98 k-points, bands at 9 k-points, spin-polarised): 9.5 min on 16 vCPUs (AMD EPYC).", "HSE06 single point with band energies (12 atoms, 98 k-points, bands at 9 k-points, spin-polarised): 4.7 min on 32 vCPUs (AMD EPYC).", "PBEsol+U single point, 3 runs (12 atoms, 16 k-points, spin-polarised): 7 to 8 s each on 4 vCPUs (AMD EPYC), summing to 23 s.", "PBEsol+U search for the lowest filling of the orbitals (12 atoms, 16 k-points, spin-polarised, light settings): 53 s on 4 vCPUs (AMD EPYC).", "Together these used 5.1 vCPU-hours."]}}